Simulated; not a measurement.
{"formula": "Rb2YGaSi4O12", "space_group": "C2/c", "property": "spin–orbit splittings at the band edges", "method": {"name": "r²SCAN with spin–orbit coupling", "program": "dft", "known_error": "In our tests on 11 semiconductors with no atom heavier than tellurium, r²SCAN's split-off energies were typically 5% under the measured ones (in Carrier and Wei, arXiv:cond-mat/0403409), while its gaps are usually too narrow, and its spin splittings have had only one test against measurement (Sakano et al., arXiv:1205.3005)."}, "notes": ["The bands, and so the gap, were made self-consistent with spin–orbit coupling, with no atom moved.", "The crystal has an inversion, which with time reversal keeps every level twofold, so no band's spins are split.", "The remaining notes are on the crystal's structure and ground state.", "The gap in r²SCAN is typically 20 to 30% too narrow, by our tests."], "values": {"r²SCAN_gap_without_the_coupling_eV": 4.93, "r²SCAN_gap_with_the_coupling_eV": 4.93, "valence_top_at": "Γ", "conduction_bottom_at": "Γ", "valence_spin_splitting_meV": 0, "valence_spin_splitting_coefficient_α_eV_Å": 0, "conduction_spin_splitting_meV": 0, "conduction_spin_splitting_coefficient_α_eV_Å": 0}, "structure": {"cell": {"a": 26.933, "b": 7.27, "c": 14.881, "beta": 123.23}, "sites": [["Rb", "8f", 0.0352, 0.2341, 0.4537], ["Rb", "8f", 0.191, 0.006, 0.9654], ["Y", "8f", 0.2312, 0.2178, 0.7503], ["Ga", "8f", 0.0696, 0.2017, 0.7253], ["Si", "8f", 0.0623, 0.2732, 0.922], ["Si", "8f", 0.1198, 0.1402, 0.161], ["Si", "8f", 0.1634, 0.4758, 0.2973], ["Si", "8f", 0.1686, 0.4707, 0.5102], ["O", "8f", 0.0054, 0.3298, 0.6204], ["O", "8f", 0.0667, 0.1384, 0.8405], ["O", "8f", 0.0724, 0.0081, 0.1632], ["O", "8f", 0.0928, 0.1569, 0.0327], ["O", "8f", 0.0981, 0.4639, 0.9411], ["O", "8f", 0.1132, 0.3425, 0.2031], ["O", "8f", 0.1416, 0.3107, 0.7733], ["O", "8f", 0.1734, 0.2927, 0.5777], ["O", "8f", 0.1786, 0.4044, 0.4138], ["O", "8f", 0.1878, 0.0749, 0.2272], ["O", "8f", 0.2124, 0.3623, 0.0763], ["O", "8f", 0.2228, 0.4807, 0.2968]], "relaxed_in": "r²SCAN", "starting_structure": "a measured one from the Crystallography Open Database"}, "ground_state": {"method": "r²SCAN", "program": "dft", "energy_above_hull_meV_per_atom": 0, "magnetic_order": "none"}, "notes_on_the_results": {"notes": ["Without the coupling, neither edge is a threefold level that lies clear of the other bands, so no split-off energy is given."]}, "run_times": {"this_property": ["r²SCAN+SOC single point with band energies (80 atoms, 12 k-points, with a search for the band edges over many further k-points): 87 s on 16 vCPUs (AMD EPYC)."]}}